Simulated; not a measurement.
{"property": "core-level binding energies and their shifts (XPS)", "surface": "bare monoclinic HfO₂(-111)", "species": "HF (hydrogen fluoride), after a reaction on the surface. It is split into F (bonded to the surface's Hf) and H (bonded to the surface's O). Within the adsorbate 1 F–H bond opened.", "structure_from": "r²SCAN+rVV10 in our DFT code relaxed it, after a search with a learned potential. That search was for the whole adsorbate and met this product on the way, so other products may lie lower, and the barrier to it wasn't calculated. In that functional it lies at -2.23 eV from the clean slab and the free adsorbate.", "series": ["Core levels of the products of the adsorption of the hydrides of C, N, O and F on bare monoclinic HfO₂(-111), changing the element", "Core levels of the products of the adsorption of the hydrogen halides on bare monoclinic HfO₂(-111), changing the halogen", "Core levels of the products of the adsorption of fluorinating gases on bare monoclinic HfO₂(-111), changing the gas", "Core levels of the products of the adsorption of HF on bare oxides, changing the oxide", "Core levels of the products of the adsorption of HF on bare HfO₂, changing its form and face", "Core levels of the products of the adsorption of HF on monoclinic HfO₂(-111), changing how the surface is ended"], "slab": "The slab was cut from the bulk crystal, with 3 trilayers, of which the lowest is held. Its back is bare and relaxed. Here its cell has 72 O, 36 Hf, F and H in all, on 1.31 nm², which makes 0.76 of the added species per nm².", "definition": "A binding energy is the energy that takes one electron out of that atom's core shell, with the other electrons relaxed and the nuclei held, as in the main line of an X-ray photoelectron spectrum (XPS). It counts from the clean face's vacuum level, with the substrate's own lines held where they are on the clean face, as spectra are aligned in practice. A measured spectrum counts from the sample's Fermi level, and so lies several eV lower, so it's the distances between the lines here, the substrate's included, that compare with one. A shift is this line less the other, so that a positive one is a higher binding energy. Its initial-state part is the change in the depth of the shell's Kohn–Sham level without a hole, and its final-state part is the rest, which is negative where the hole is better screened. Satellites, multiplets and vibrations are left out.", "method": "Plane-wave PAW DFT in VASP 6.6.1, in r²SCAN, HSE06 and PBEsol, all on that one structure, with a cutoff of 450 eV, real-space projectors, Gaussian smearing of 0.05 eV, the Γ point, and the Coulomb kernel cut off across the vacuum. The PAW files are O, Hf_sv_GW, F and H. Each energy is the difference of two self-consistent total energies, with and without the hole (ΔSCF). The hole is spherical and has no spin, and the rest of the core is frozen. The runs have no spin. The electron leaves the slab. Our own classical correction turns the thin slab, with a hole in every cell, into a thick solid with one hole. It treats the hole as a charge in a layered dielectric (after Komsa and Pasquarello, Phys. Rev. Lett. 110, 095505, 2013), whose permittivity is the slab's own answer to a field in r²SCAN. With a hole the bands' fillings are held, with few or no empty bands, so VASP's warnings of too few bands and of their order are expected. The energy is minimised until a step gains under 3 meV, or for at most 16 steps (twice, if those still gain over 30), in PBEsol from the ground state's orbitals, and then in each other functional from the last one's. That aims at the state which grows out of the ground state, though where the hole pulls an empty level down, electrons can drift into it. Charges are Bader's, from critic2, and count the hole's own. They're only a rough guide to a shift, since a hole makes its atom's basin swell, and the border between two atoms of one element moves easily. So a species' gain of Bader electrons overstates what the hole draws from the slab, most of all where its atom is bonded to the surface. A bond here is a distance within about 0.4 Å of the sum of two covalent radii.", "scale": "The calculation gives only differences, so each functional is made to match one measured line of each element, which no shift depends on: F 1s at 694.31 eV in HF gas (as given by Beach, 1985); Hf 4f7/2 at 14.2 eV from the Fermi level in hafnium (as given by the X-Ray Data Booklet), with HSE06 made to match r²SCAN on HfCl4 gas instead; O 1s at 539.9 eV in H2O gas (as given by Ozaki et al., 2016). ", "known_errors": "Our lab check was on OH, water and small molecules on oxides, half of them on TiO₂. r²SCAN missed 14 measured shifts between two lines of one element in one sample by 0.30 eV on average, or 11% of their mean size (HSE06 by 0.31 eV and PBEsol by 0.29 eV), and by 1.1 at most, and had the right sign in 14 of the 14 of 0.2 eV or more. It missed 4 distances between lines of unlike elements by 0.34 eV on average, or 0.16% (HSE06 by 0.26 eV and PBEsol by 0.53 eV), and by 0.5 at most. That met our own marks. It had no case like this one, with such a species on this sort of substrate, so these values' errors may be larger. A transition metal's own line in a compound is less sure: r²SCAN missed 6 measured shifts of Ti, Cr, Fe and Co between gases by 0.45 eV on average, or 18% (HSE06 by 0.30 eV). The scale of Hf is set in a metallic crystal, and carries over to other materials less well. On such scales r²SCAN's binding energies of gases were off from measurements by -0.1 to +0.1 eV for Sn, -1.2 to -0.3 eV for Ti, -1.1 to -0.3 eV for Cr, +0.3 to +0.4 eV for Fe and +0.2 to +0.9 eV for Co (at most 0.3%), and no other element was tested. A distance between such a line and another element's has that error too, and shifts between like compounds should be surer. On the molecules by which we chose the PAW files, r²SCAN's shifts differed on average from those of all-electron PySCF, whose whole core relaxes, by 0.03 eV for F (3%; 8 molecules; 0.01 eV in the final-state part alone), 0.04 eV for Hf (2%; 3 molecules; 0.25 eV in the final-state part alone) and 0.03 eV for O (2%; 8 molecules; 0.05 eV in the final-state part alone). In tests on a few insulators and semiconductors, a line moved by 0.03 eV on average and 0.16 at most with the holes twice as far apart, at the same coverage (21 holes, in PBEsol); by 0.03 eV on average and 0.10 at most with a thicker slab (9 holes, in PBEsol); by 0.01 eV on average and 0.08 at most with a finer k-mesh (15 holes, in PBEsol); by 0.03 eV on average and 0.13 at most with a cutoff of 600 eV and exact projectors (9 holes, in r²SCAN). Between our thin slabs of one compound, the distance of the substrate's own lines from each other varies by up to about 0.4 eV (0.7 in SrTiO₃). No shift of a surface species from a free molecule was checked against measurements, and such a one also has the error of the face's vacuum level. The lines are for this coverage, and include the field of the species in the other cells. In three PBEsol tests outside metals, a quarter of the coverage moved a line by 0.14 to 0.37 eV, or 14 to 27% of the species' change to the vacuum level. A line also depends on its structure: bonds 0.02 Å shorter moved one molecule's Hf 4f by 0.22 eV.", "substrate": {"about": "Its own lines are of a hole on one atom near the clean slab's middle, which is only 4 Å under its outermost atoms, moved by their initial-state shifts to the mean of that element's atoms there.", "binding_energy_eV": {"Hf 4f7/2": {"r²SCAN": 21.57, "HSE06": 21.54, "PBEsol": 21.24}, "O 1s": {"r²SCAN": 535.48, "HSE06": 535.48, "PBEsol": 535.65}}, "standard_deviation_of_those_atoms'_levels_in_r²SCAN_eV": {"Hf": 0.1, "O": 0.33}, "electronic_permittivity_in_the_slab's_middle_in_r²SCAN": 4.5, "change_of_the_vacuum_level_from_the_clean_face's_in_r²SCAN_eV": 0.13}, "lines": [{"line": "F 1s", "atom": "F1", "which_is": "F, bonded to Hf of the surface", "atoms_like_it_with_itself": 1, "bond_lengths_ang": {"surface Hf": [1.97]}, "hydrogen_bonds": ["accepted from O, 1.98 Å from the H"], "height_over_the_clean_face's_outermost_heavy_atom_ang": 0.6, "binding_energy_eV": {"r²SCAN": 689.18, "HSE06": 689.09, "PBEsol": 689.23}, "shifts": [{"from": "free HF's F bonded to H", "eV": {"r²SCAN": -5.13, "HSE06": -5.22, "PBEsol": -5.08}, "initial-state_part_in_r²SCAN_eV": -1.47, "final-state_part_in_r²SCAN_eV": -3.66}], "in_r²SCAN": {"bader_charge_without_and_with_the_hole_e": [-0.74, 0.01], "species'_gain_of_bader_electrons_with_the_hole": 0.24, "correction_for_the_hole's_images_already_included_eV": 2.35}}, {"line": "Hf 4f7/2", "atom": "Hf2", "which_is": "surface Hf bonded to 6 O, and to F of the species", "atoms_like_it_with_itself": 1, "bond_lengths_ang": {"O": [2.11, 2.12, 2.14, 2.15, 2.18, 2.29], "species F": [1.97]}, "height_over_the_clean_face's_outermost_heavy_atom_ang": -1.3, "binding_energy_eV": {"r²SCAN": 21.53, "HSE06": 21.51, "PBEsol": 21.2}, "shifts": [{"from": "the substrate's own line", "eV": {"r²SCAN": -0.04, "HSE06": -0.03, "PBEsol": -0.04}, "initial-state_part_in_r²SCAN_eV": -0.27, "final-state_part_in_r²SCAN_eV": 0.23}], "in_r²SCAN": {"bader_charge_without_and_with_the_hole_e": [2.67, 2.83], "correction_for_the_hole's_images_already_included_eV": 2.16}}, {"line": "O 1s", "atom": "O3", "which_is": "surface O bonded to H and 2 Hf", "atoms_like_it_with_itself": 1, "bond_lengths_ang": {"H": [0.97], "Hf": [2.14, 2.19]}, "hydrogen_bonds": ["donated to F, 1.98 Å from the H"], "height_over_the_clean_face's_outermost_heavy_atom_ang": 0.1, "binding_energy_eV": {"r²SCAN": 536.8, "HSE06": 536.8, "PBEsol": 536.84}, "shifts": [{"from": "the substrate's own line", "eV": {"r²SCAN": 1.32, "HSE06": 1.32, "PBEsol": 1.18}, "initial-state_part_in_r²SCAN_eV": 0.21, "final-state_part_in_r²SCAN_eV": 1.11}], "in_r²SCAN": {"bader_charge_without_and_with_the_hole_e": [-1.32, -0.86], "correction_for_the_hole's_images_already_included_eV": 2.29}}], "agreement_of_the_functionals": {"shifts_whose_sign_they_agree_on": 2, "shifts_whose_sign_they_disagree_on": 0, "other_shifts_within_0.1_eV_of_zero_in_one_or_more": 1, "their_mean_span": "0.10 eV, or 4% of the shifts' mean size"}, "clean_face's_top_atoms'_binding_energies_in_r²SCAN_eV": ["O bonded to 2 Hf, 0.0 Å deep: 534.35", "Hf bonded to 6 O, 1.4 Å deep: 21.67", "O bonded to 3 Hf, 0.5 Å deep: 535.17", "Hf bonded to 7 O, 1.4 Å deep: 21.33", "O bonded to 4 Hf, 2.2 Å deep: 535.37", "O bonded to 3 Hf, 1.0 Å deep: 535.04", "O bonded to 3 Hf, 2.5 Å deep: 535.28"], "structure": {"about": "In Å, with z along the outward normal. The atoms with lines are numbered, and the rest of the species and the slab's nearest atoms follow.", "cell_ang": [[11.87, 0.0, 0.0], [-4.945, 11.033, 0.0], [0.0, 0.0, 20.0]], "atoms": ["F1 0.00 0.00 0.00", "Hf2 0.26 0.45 -1.90", "O3 -1.34 -2.48 -0.56", "H -0.83 -1.79 -0.10", "O -1.77 -0.12 -1.94", "O 0.67 -1.53 -2.56", "O -0.90 2.25 -1.74", "Hf -3.02 -1.70 -1.64", "O 1.44 2.03 -2.74", "O 2.32 0.04 -1.34", "Hf -0.24 -3.48 -2.18", "O -0.11 0.40 -4.16", "O -2.04 -2.66 -3.09", "O -1.48 -5.05 -1.66", "O -4.13 -3.58 -1.17", "O 1.53 -3.52 -1.09", "Hf -2.88 1.68 -1.85", "Hf 1.02 -1.40 -4.66", "Hf 3.34 1.95 -1.56", "Hf 0.34 3.91 -2.06", "Hf 2.75 -1.96 -1.81", "Hf 1.18 2.00 -4.89"]}, "run_times": ["the ground state of a slab in VASP, in PBEsol and then r²SCAN and then HSE06, with its answer to a field (110 atoms): 2,232 s on 16 vCPUs (AMD EPYC).", "a core hole of a slab in VASP, in PBEsol and then r²SCAN and then HSE06, 3 runs (110 atoms): 1,495 to 1,658 s each on 16 vCPUs (AMD EPYC, Intel Xeon)."]}